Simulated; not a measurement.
{"formula": "Cu4CdZnSn2S8", "space_group": "P-42m", "property": "barrier to an ion's migration", "of": {"ion": "Cu", "charge": 1, "mechanism": "vacancy", "path": "the easiest"}, "method": {"name": "HSE06 in a supercell, on paths from nudged elastic bands in the learned potential PET-MAD", "program": "The DFT code, with UPET 0.3.1 and ASE 3.30 for the paths", "known_error": "In our tests on 21 barriers of charged defects in insulators, nearly all of them vacancies, HSE06 missed the measured one by 0.16 eV on average and was too low in 17, where r²SCAN missed by 0.13 eV."}, "notes": ["The barrier is the least energy, above the lowest form of one isolated vacancy, at which the hops that were found join into an endless path. The energy to make the vacancy, its binding to other defects, and zero-point motion are left out.", "The supercell has 64 atoms and repeats every 11.0 Å, with the crystal's lattice held. The vacancy is made by removing Cu⁺, against a uniform background charge, so no polaron goes with it. The lattice is r²SCAN's, and HSE06's own could give another barrier. The potential has no notion of charge, so its own energies may be those of another charge.", "The potential's own figures and the size corrections come from structures that the learned potential PET-MAD relaxed and DFT didn't. The potential was trained on r²SCAN, and has no notion of charge.", "Each energy has its own size correction, for the strain between the defect and its periodic copies, which the potential finds in a cell of 320 atoms.", "HSE06 samples the supercell's whole zone with a mesh of 9 k-points.", "The search follows a limited number of forms and hops, and can miss a lower path.", "Fixed settings of the search for hops, unless a run says otherwise: BFGS relaxes the defect's forms to 0.015 eV/Å or for 150 steps, whichever comes first. Each hop is first relaxed halfway along, in up to 5 of the roomiest ways past the atoms in between. Only hops that may bear on a barrier, and a few more, get a band, by one of those ways. Another way gets one only if its middle lies below that band's top, so a lower way can be missed. A band starts with 5 to 9 images between its ends, and has springs of 1 eV/Å² and the improved tangent. FIRE moves it to 0.3 eV/Å or for 25 steps, and then, with its top image climbing and looser limits for the others, to 0.04 eV/Å or for 80 steps. A band that passes a resting place is split there. A top image that hasn't settled is then moved on its own, by BFGS. A hop is given up if its ends relax to other places, if over 0.12 eV/Å is left on its top image, or if an atom jumps over 2.2 Å between images. In a larger cell BFGS relaxes each form and saddle to 0.01 eV/Å or for 110 steps, with a saddle kept from moving along its unstable mode, or along its band if none is found. It counts as lost there if its fastest atom's distance to one of its 4 nearest neighbours changes by over 0.3 Å. Any band still running 120 minutes into the search is stopped, and so is any relaxation at 180 minutes.", "Fixed settings of the denser bands in PET-MAD: up to 12 hops that still have no saddle, and may decide the easiest path or the barrier that was asked for, get such bands from two starts, and keep the lower. Those have 7 to 35 images between their ends, whatever number the run has set, and springs of 5 eV/Å². FIRE moves them whole for up to 250 steps, and only then do their top images climb, by BFGS. They are given up 220 minutes into the search, and in this potential the search's other two limits on time are 180 minutes longer than usual.", "Fixed settings of DFT's correction of a hop: it takes up to 10 quasi-Newton steps, which start from the potential's force constants and move no atom over 0.2 Å. They end once the next is predicted to change the energy by under 0.02 eV, or 0.06 after the last that is allowed, and that change is added. A saddle whose first forces reach 0.15 eV/Å (rms) is also tested by a step off it, if any step is left. HSE06 takes its own such steps after the semilocal functional's, from that one's geometry and force constants wherever it has settled the cell.", "The values leave out spin–orbit coupling.", "The remaining notes are on the crystal's structure and ground state.", "r²SCAN puts Cu's and Ag's filled d levels too high, so such a compound's gap is typically 0.6 to 1.1 eV too narrow, and can close."], "values": {"barrier_eV": 1.06, "path_crosses_the_crystal": "along ⟨110⟩, or along a like direction in a separate row", "hops_calculated_in_DFT": [{"between": "two Cu sites", "length_Å": 3.88, "direction": "along ⟨110⟩", "saddle_above_the_lowest_form_eV": 1.06}, {"between": "two Cu sites", "length_Å": 3.88, "direction": "along ⟨110⟩", "saddle_above_the_lowest_form_eV": 1.15}], "neighbours_of_the_moving_ion": {"at_the_limiting_saddle": "3 S at 2.18 to 2.39 Å and 1 Sn at 2.89 Å", "nearest_other_atom_there": "S at 3.13 Å", "nearest_S_there_had_they_not_moved": "1.88 to 2.49 Å", "nearest_S_when_it_is_on_its_lattice_site": "4 at 2.30 Å"}, "size_correction_in_the_barrier_eV": -0.03, "by_the_learned_potential_alone": {"barrier_eV": 1.1, "energies_along_the_limiting_hop_without_size_correction_eV": [0.0, 0.15, 0.44, 0.97, 1.13, 0.97, 0.44, 0.13, 0.0], "limiting_hop_bows_by_Å": 0.9}}, "structure": {"cell": {"a": 5.488, "c": 10.894}, "sites": [["Cu", "4m", 0, 0.5, 0.256], ["Cd", "1a", 0, 0, 0], ["Zn", "1b", 0.5, 0.5, 0.5], ["Sn", "1c", 0, 0, 0.5], ["Sn", "1d", 0.5, 0.5, 0], ["S", "4n", 0.2569, 0.2569, 0.142], ["S", "4n", 0.2558, 0.2558, 0.6303]], "relaxed_in": "r²SCAN", "starting_structure": "a calculated one from the Materials Project"}, "ground_state": {"method": "r²SCAN", "program": "dft", "energy_above_hull_meV_per_atom": 10, "magnetic_order": "none"}, "notes_on_the_results": {"notes": ["For comparison, r²SCAN by the DFT code puts the limiting saddle 1.09 eV above the same form of the vacancy, with the same correction for the cell's size, where HSE06 has 1.06. r²SCAN's forces were already small for the vacancy and the saddle, which it left as the potential had relaxed them.", "On the vacancy as the potential had relaxed it, HSE06 found forces of 0.28 eV/Å (rms), and took 1 step, which moved atoms by up to 0.05 Å. On the saddle as the potential had relaxed it, HSE06 found forces of 0.28 eV/Å (rms), and took 1 step, which moved atoms by up to 0.17 Å.", "Of 6 candidate hops, the potential has a finished band for each. With no correction for the cell's size, it has the limiting hop's top at 1.13 eV. The lowest hops that this calculation left to the potential are one of 5.32 Å along c, with its top at 1.32 eV; one of 5.49 Å along a, at 1.37 eV; one of 5.58 Å along c, at 1.40 eV.", "HSE06's barrier was sought only for the easiest path. In the semilocal functional, the easiest path takes 1.09 eV, and joining hops into one network in all three directions takes 1.36 eV, by a calculation that rests partly on structures which only the potential relaxed.", "In the supercell the potential has 1.13 eV for the saddle that limits its own easiest path, and on the same structures, with no atom moved, a second potential, PET-OMat, has 1.15 eV."]}, "run_times": {"this_property": ["HSE06 single point (16 atoms, 18 k-points): 26 s on 16 vCPUs (Intel Xeon).", "HSE06 single point, 8 runs (63 atoms, 9 k-points, charged cell): 3.0 to 4.0 min each on 32 vCPUs (Intel Xeon), summing to 27 min.", "r²SCAN single point (16 atoms, 18 k-points): 9 s on 4 vCPUs (Intel Xeon).", "r²SCAN single point, 3 runs (63 atoms, 9 k-points, charged cell): 17 to 49 s each on 16 vCPUs, summing to 86 s.", "The learned potential PET-MAD, relaxations and nudged elastic bands for a vacancy's hops, then single points of the smaller cell in PET-OMat (63 atoms, at least 6 paths, minima and saddles relaxed again with 319 atoms): 3.1 min on 16 vCPUs (AMD EPYC).", "The learned potential PET-MAD, finite-difference Hessian to precondition DFT's steps, 3 runs (63 atoms): 40 to 68 s each on 4 vCPUs (AMD EPYC), summing to 2.9 min.", "Together these used 16 vCPU-hours."]}}